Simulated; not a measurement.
{"material": "amorphous Sb₃₇Ge₂₁Te₄₂", "family": "selector and phase-change alloys", "design": {"base": "Te", "second": "Ge", "second_percent": 21, "third": "Sb", "third_percent": 37, "fourth": null, "fourth_percent": 0}, "nominal_atomic_percent": {"Ge": 21.0, "Sb": 37.0, "Te": 42.0}, "method": "One cell of this glass, which learned potentials quenched from the melt and DFT then relaxed. One cell's values scatter about the glass's. The melts were cooled under a load, which was chosen to bring six trial glasses near their measured densities. So fast a quench leaves more disorder than a real glass has, and the composition may really crystallise or unmix. The cells were relaxed in r²SCAN+rVV10 at one k-point, without spin, first by VASP and then more tightly by our DFT code, which moved this cell's atoms by up to 0.61 Å. The density, the neighbours, the spectrum and HSE06's levels are our DFT code's, of the cells as it left them. The moduli, the formation energy and any dielectric constant are VASP's, of the cells as VASP had left them. A cell counts as relaxed if no force is over 0.15 eV/Å. A learned potential proposes how the ions follow a strain or a field, and directions in which it slides are pinned. That can leave one cell's modulus a fifth too high. The moduli are Voigt's averages, an upper bound. Neighbours are counted within 0.4 Å of the sum of their covalent radii but not across four-membered rings, and their means are over the atoms. The mean bond length averages each kind of bond's median. The formation energy is from the elements' crystals and molecules, whose runs had their own cutoff and k-meshes, with no correction. The electrons' responses are plain r²SCAN's. The spectrum is our DFT code's, of independent electrons on a 2×2×2 mesh, with the empty bands raised by HSE06's shift. Tauc's line is fitted where α is 100,000 to 400,000 per cm. The index is at 1550 nm, from that spectrum alone. The index leaves out the defects' absorption, below the Tauc gap or under 0.25 eV in r²SCAN. A nearly gapless cell's index can be a fifth from the others'. In plain r²SCAN this cell's gap is 0.44 eV at Γ, but it has none on the spectrum's mesh, so a gap at Γ overstates its band gap.", "check_against_measurements": {"summary": "Against measurements on chalcogenide films and glasses, this method's mean error, and its root-mean-square error in a change, were: density 3% low and 4% (32 cases, and 1 with no value); Young's modulus 14% low and 20% (32 cases); index 7% high and 11% (18 cases); dielectric constant κ 4% high and 24% (8 cases, and 2 with no value); Tauc gap 22% low and 29% (27 cases). Over amorphous materials of all sorts, they were 1% high and 2% for 50 bond lengths, and 1% high and 13% for 53 coordination numbers. Between like materials the Tauc gap did no better than predicting no change. There were too few cases to judge dielectric constant κ. No formation energy or thermal conductivity was compared. The check didn't have our DFT code's relaxation, spectra and levels, so the errors with those are untested.", "properties": {"density": {"bar": "met", "least_change_taken_as_resolved": "10%"}, "Young's modulus": {"bar": "missed, with an error in a change of 20%, against a bar of 13% and 44% for predicting no change", "least_change_taken_as_resolved": "22%"}, "refractive index": {"bar": "missed, with an error in a change of 11%, against a bar of 3.5% and 22% for predicting no change", "least_change_taken_as_resolved": "13%"}, "mean bond length": {"bar": "missed, with an error in a change of 2.7% among films, against a bar of 2% and 22% for predicting no change", "least_change_taken_as_resolved": "4%"}, "mean coordination number": {"bar": "missed, with an error in a change of 13% (15% among films), against a bar of 10% and 69% for predicting no change", "least_change_taken_as_resolved": "17%"}}, "failed": {"Tauc gap, between like materials": "an error in a change of 29%, against a bar of 9% and 24% for predicting no change"}}, "atoms_in_the_cell": {"Ge": 21, "Sb": 36, "Te": 41}, "density_g_per_cm3": 5.855, "youngs_modulus_gpa": null, "mean_coordination": 2.878, "mean_bond_length_angstrom": 2.796, "formation_energy_ev_per_atom": 0.061, "refractive_index": 5.309, "bulk_modulus_gpa": null, "shear_modulus_gpa": null, "hse06_gap_between_levels_at_gamma_ev": 0.618, "failures": ["It gave no response to a field. As VASP had left it, its gap in r²SCAN is under 0.25 eV, which is too narrow for a finite field."], "structure_from_the_learned_potential": {"cubic_cell_side_angstrom": 14.535, "positions_angstrom": {"Ge": [[7.715, 13.63, 5.402], [4.132, 4.405, 2.031], [14.153, 10.199, 6.016], [3.84, 0.012, 0.165], [8.119, 11.269, 0.393], [3.978, 4.042, 10.31], [11.892, 2.612, 12.362], [5.927, 10.439, 1.214], [2.699, 4.132, 5.838], [12.923, 5.259, 7.691], [1.913, 1.105, 1.174], [11.715, 10.863, 2.86], [11.818, 11.198, 10.125], [4.497, 6.758, 1.171], [1.554, 1.767, 8.362], [7.992, 3.453, 3.462], [12.157, 2.915, 2.519], [2.06, 6.51, 12.928], [3.561, 3.131, 7.961], [13.288, 7.137, 3.409], [6.205, 2.945, 5.028]], "Sb": [[0.043, 4.953, 10.119], [5.384, 8.13, 9.996], [11.608, 0.695, 7.816], [0.646, 2.816, 14.136], [3.663, 14.39, 12.028], [1.988, 2.692, 3.369], [11.86, 11.794, 13.745], [7.103, 9.122, 6.31], [4.91, 0.744, 7.98], [4.702, 12.091, 2.874], [14.082, 13.547, 13.224], [10.684, 10.999, 7.678], [0.322, 13.66, 1.951], [14.314, 11.959, 9.462], [9.293, 5.831, 3.591], [4.293, 10.194, 13.637], [5.628, 12.275, 12.114], [12.681, 7.776, 0.836], [0.492, 9.261, 8.37], [7.9, 9.523, 9.076], [10.178, 2.751, 6.314], [7.296, 4.518, 12.273], [11.962, 9.371, 12.096], [6.444, 12.092, 8.991], [2.782, 12.155, 0.691], [9.511, 6.589, 9.017], [9.869, 12.641, 1.849], [13.081, 12.609, 6.712], [9.314, 2.004, 0.346], [2.942, 10.356, 7.172], [14.114, 1.018, 4.127], [1.441, 7.075, 3.814], [12.787, 0.381, 10.904], [8.14, 7.668, 14.212], [5.9, 0.014, 1.891], [1.284, 11.74, 11.899]], "Te": [[4.909, 5.235, 4.787], [6.207, 8.222, 2.588], [6.638, 3.652, 1.218], [9.595, 6.162, 12.25], [9.119, 13.407, 7.787], [5.685, 1.362, 10.753], [8.271, 6.401, 6.358], [13.874, 5.781, 12.675], [1.186, 6.216, 6.627], [10.733, 3.951, 9.082], [8.434, 11.46, 4.001], [12.084, 8.968, 4.932], [4.559, 7.954, 7.159], [10.48, 13.111, 11.332], [7.468, 2.523, 7.27], [0.261, 9.137, 12.236], [2.229, 8.033, 0.924], [9.585, 1.402, 3.591], [9.227, 2.088, 12.016], [8.482, 10.012, 12.654], [5.378, 6.884, 13.137], [7.384, 13.637, 13.99], [11.982, 13.285, 4.241], [10.176, 8.63, 1.724], [6.399, 5.206, 9.645], [5.652, 12.004, 6.242], [11.908, 5.133, 4.684], [12.098, 7.739, 8.76], [3.162, 4.039, 13.702], [0.008, 4.386, 1.876], [2.4, 13.855, 8.368], [2.517, 6.403, 10.02], [0.847, 2.253, 10.838], [1.629, 9.879, 4.308], [13.937, 2.357, 6.949], [1.539, 13.522, 4.599], [13.791, 10.425, 1.232], [12.007, 1.099, 0.218], [4.421, 1.067, 4.577], [3.942, 10.785, 9.91], [10.59, 4.576, 0.985]]}}, "structure_relaxed_by_dft": {"cubic_cell_side_angstrom": 14.673, "positions_angstrom": {"Ge": [[7.66, 13.921, 5.349], [4.272, 4.388, 2.05], [14.421, 10.761, 5.652], [3.783, 14.562, 0.175], [8.144, 11.221, 0.267], [3.818, 4.572, 10.443], [12.0, 2.498, 12.563], [5.917, 10.462, 1.085], [2.842, 4.184, 5.977], [13.116, 5.308, 8.454], [2.0, 1.094, 1.334], [11.796, 10.941, 2.913], [11.879, 11.364, 10.063], [4.529, 6.739, 1.116], [1.409, 1.851, 8.636], [8.147, 3.402, 3.53], [12.405, 2.945, 2.711], [2.065, 6.453, 13.159], [3.395, 3.286, 8.251], [13.419, 7.291, 3.494], [6.358, 3.005, 5.124]], "Sb": [[0.34, 4.771, 10.433], [5.393, 8.353, 9.999], [11.671, 0.795, 7.979], [0.676, 2.785, 14.427], [3.675, 14.423, 12.175], [2.359, 2.597, 3.573], [11.916, 11.84, 13.767], [7.19, 9.22, 6.224], [4.821, 0.954, 8.205], [4.712, 12.123, 2.749], [14.176, 13.524, 13.315], [10.731, 11.294, 7.59], [0.221, 13.987, 2.325], [14.389, 12.165, 9.369], [9.482, 5.784, 3.405], [4.187, 10.338, 13.702], [5.619, 12.315, 12.163], [12.981, 7.878, 0.894], [0.341, 9.589, 8.074], [8.124, 9.804, 8.881], [10.313, 2.813, 6.32], [7.181, 4.499, 12.32], [12.029, 9.464, 11.98], [6.558, 12.278, 8.905], [2.668, 12.171, 0.672], [9.521, 6.753, 9.102], [9.937, 12.574, 1.724], [13.126, 13.275, 6.689], [9.508, 1.87, 0.446], [2.949, 10.432, 7.093], [0.208, 0.957, 4.745], [1.407, 6.921, 3.953], [12.829, 0.242, 11.119], [8.143, 7.672, 14.237], [5.974, 14.555, 1.789], [1.188, 11.775, 11.791]], "Te": [[5.068, 5.281, 4.908], [6.12, 8.27, 2.546], [6.824, 3.779, 1.256], [9.54, 6.065, 12.403], [9.176, 13.665, 7.735], [5.595, 1.406, 10.974], [8.609, 6.702, 6.333], [14.117, 5.702, 12.887], [1.253, 6.148, 6.704], [10.792, 4.137, 9.276], [8.267, 11.752, 3.888], [12.267, 9.198, 4.958], [4.669, 8.042, 7.213], [10.449, 13.101, 11.488], [7.678, 2.575, 7.367], [0.142, 9.219, 12.17], [2.169, 7.9, 0.856], [9.631, 1.26, 3.829], [9.26, 2.017, 12.287], [8.507, 9.978, 12.639], [5.391, 6.887, 13.218], [7.404, 13.617, 14.077], [11.999, 13.316, 4.098], [10.327, 8.48, 1.573], [6.358, 5.323, 9.661], [5.665, 12.156, 6.267], [12.005, 5.282, 4.674], [12.028, 7.956, 8.97], [3.206, 3.99, 13.943], [0.05, 4.316, 2.059], [2.403, 14.103, 8.369], [2.704, 6.98, 10.163], [0.719, 1.963, 11.167], [1.934, 9.676, 4.268], [13.927, 2.744, 7.39], [1.888, 13.367, 4.533], [13.884, 10.555, 1.307], [12.229, 1.058, 0.323], [4.642, 1.045, 4.666], [4.007, 11.011, 9.819], [10.79, 4.416, 1.037]]}}, "structure_as_vasp_had_left_it": {"cubic_cell_side_angstrom": 14.673, "positions_angstrom": {"Ge": [[7.689, 13.764, 5.288], [4.253, 4.392, 1.959], [14.386, 10.638, 5.81], [3.821, 14.558, 0.183], [8.234, 11.269, 0.325], [3.827, 4.515, 10.379], [12.035, 2.519, 12.539], [5.99, 10.491, 1.122], [2.916, 4.134, 5.913], [13.007, 5.865, 8.225], [2.006, 1.094, 1.292], [11.8, 10.871, 3.05], [11.879, 11.373, 10.248], [4.542, 6.762, 1.086], [1.395, 1.836, 8.715], [8.164, 3.31, 3.464], [12.394, 2.911, 2.657], [2.06, 6.488, 13.08], [3.398, 3.221, 8.195], [13.431, 7.253, 3.449], [6.383, 2.964, 5.09]], "Sb": [[0.213, 4.975, 10.146], [5.412, 8.545, 9.981], [11.709, 0.862, 8.088], [0.696, 2.791, 14.364], [3.705, 14.387, 12.172], [2.339, 2.615, 3.541], [12.029, 11.91, 13.944], [7.044, 9.246, 6.214], [4.792, 0.861, 8.157], [4.734, 12.128, 2.788], [14.27, 13.618, 13.336], [10.925, 11.39, 7.665], [0.191, 14.013, 2.251], [14.416, 12.017, 9.496], [9.494, 5.704, 3.288], [4.279, 10.347, 13.714], [5.72, 12.323, 12.17], [12.918, 7.895, 0.856], [0.325, 9.418, 8.214], [7.932, 9.8, 8.939], [10.313, 2.817, 6.305], [7.183, 4.508, 12.301], [12.002, 9.486, 12.225], [6.534, 12.387, 8.87], [2.71, 12.155, 0.694], [9.359, 6.788, 9.061], [10.011, 12.619, 1.822], [13.173, 13.263, 6.862], [9.459, 1.866, 0.324], [2.872, 10.379, 7.145], [0.109, 1.046, 4.644], [1.44, 6.903, 3.809], [12.909, 0.272, 11.126], [8.151, 7.68, 14.238], [6.003, 14.576, 1.825], [1.258, 11.74, 11.919]], "Te": [[5.122, 5.269, 4.926], [6.158, 8.255, 2.538], [6.799, 3.712, 1.198], [9.529, 6.11, 12.335], [9.161, 13.608, 7.723], [5.573, 1.406, 10.93], [8.685, 6.854, 6.247], [14.12, 5.667, 12.778], [1.147, 5.94, 6.523], [10.884, 4.316, 9.071], [8.416, 11.541, 3.977], [12.321, 9.02, 5.09], [4.546, 7.989, 7.267], [10.48, 13.15, 11.614], [7.683, 2.49, 7.342], [0.142, 9.198, 12.282], [2.196, 7.955, 0.839], [9.673, 1.19, 3.763], [9.275, 2.066, 12.158], [8.591, 10.011, 12.681], [5.379, 6.899, 13.195], [7.446, 13.647, 14.095], [12.073, 13.277, 4.225], [10.271, 8.474, 1.635], [6.332, 5.343, 9.653], [5.574, 12.159, 6.252], [12.006, 5.21, 4.603], [11.858, 8.1, 9.254], [3.235, 4.005, 13.895], [0.058, 4.312, 2.018], [2.337, 14.081, 8.317], [2.475, 6.836, 10.073], [0.79, 1.894, 11.259], [1.866, 9.672, 4.325], [13.9, 2.727, 7.505], [1.755, 13.416, 4.534], [13.906, 10.532, 1.39], [12.179, 1.027, 0.266], [4.631, 1.03, 4.634], [3.97, 11.107, 9.822], [10.798, 4.398, 0.95]]}}, "notes_on_the_results": {"why_null": "Values of youngs_modulus_gpa, bulk_modulus_gpa and shear_modulus_gpa that aren't known to be sound are left out."}, "run_times": ["melt and quench on a learned NEP in LAMMPS, and an anneal on PET-MAD-S 1.6, 6 runs (98 to 102 atoms): 804 to 1,618 s each on 4 vCPUs (AMD EPYC, Intel Xeon).", "r²SCAN+rVV10 relaxation in our DFT code, 6 runs (98 to 102 atoms): 94 to 292 s each on 8 vCPUs (AMD EPYC).", "r²SCAN optical spectrum and HSE06 levels in our DFT code, 6 runs (98 to 102 atoms): 102 to 188 s each on 16 vCPUs (AMD EPYC, Intel Xeon)."]}